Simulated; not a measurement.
{"formula": "LiTaMo2O6", "space_group": "R3", "property": "magnetic ground state among collinear orders", "method": {"name": "r²SCAN+U (U = 2.7 eV on Mo)", "program": "our DFT code", "known_error": "On oxides and halides with a U in our tests, it told rightly whether a magnet has a net moment or is an antiferromagnet in 158 of 184, missed measured ordered moments by 0.3 μB on average, and gave an order to 10 of 11 that really have none. Its competing phases and elements may have used any of our builds. Put on one zero, their energies agreed within 0.13 meV per atom in nine of ten, but about one magnetic run in fifty ended in another state."}, "notes": ["The moments are spins alone, and a site's is that within a sphere whose radius is about 0.4 of its atom's shortest bond. That holds only a third to three quarters of a 4d or 5d ion's spin.", "A label such as Mo1 counts that element's sites, in the structure's order.", "The values with spin–orbit coupling rest on a further run, with no atom moved and the spins started along c. All the others leave it out.", "In r²SCAN+U, our DFT code puts Mo₂O₃, of which our lists have no measured sample, 0.2 eV per Mo below a mixture of Mo and MoO₂, with the metal at its fitted energy. VASP, whose U acts on other orbitals, puts it 0.1 eV above. So the energy of a reaction in which trivalent Mo changes its valence is unsure by a few tenths of an eV per Mo, which can bear on the energy above the hull.", "The gap in r²SCAN+U may be too narrow, but a U on Mo or W can also open a gap in a crystal that is really a metal."], "caution": "Some of these results are doubtful; see the notes after them.", "values": {"magnetic_order": "antiferromagnetic", "kind_of_order_is_decided_in_this_method": true, "net_moment_μB_per_formula_unit": 0.0, "site_moments_μB": {"Mo1": [1.75, -1.75], "Mo2": [1.72, -1.72]}, "with_spin_orbit": {"sizes_of_spin_moments_μB": {"Mo": 1.73}}, "without_it_on_the_same_k_points": {"sizes_of_spin_moments_μB": {"Mo": 1.73}}, "list_of_orders": [{"order": "the ground state's order (spins opposed in none of the Mo1–Mo2 pairs at 3.91 Å and all at 3.93 Å)", "energy_meV_per_magnetic_atom": -17.0}, {"order": "spins opposed in all of the Mo1–Mo2 pairs at 3.91 Å and all at 3.93 Å", "energy_meV_per_magnetic_atom": -11.2}, {"order": "spins opposed in 1/3 of the Mo1–Mo2 pairs at 3.91 Å and 2/3 at 3.93 Å", "energy_meV_per_magnetic_atom": -10.1}, {"order": "spins opposed in 2/3 of the Mo1–Mo2 pairs at 3.91 Å and 2/3 at 3.93 Å", "energy_meV_per_magnetic_atom": -8.4}, {"order": "parallel spins", "energy_meV_per_magnetic_atom": 0}]}, "structure": {"cell": {"a": 5.285, "c": 14.717}, "sites": [["Li", "3a", 0, 0, 0], ["Ta", "3a", 0, 0, 0.4573], ["Mo", "3a", 0, 0, 0.2606], ["Mo", "3a", 0, 0, 0.7614], ["O", "9b", 0.0056, 0.3301, 0.5142], ["O", "9b", 0.0062, 0.7132, 0.3605]], "relaxed_in": "r²SCAN+U (U = 2.7 eV on Mo)", "starting_structure": "a calculated one from the Alexandria database"}, "ground_state": {"method": "r²SCAN+U", "program": "our DFT code", "energy_above_hull_meV_per_atom": 55}, "notes_on_the_results": {"notes": ["By their coarse meshes of k-points, the list's energies can be several meV off.", "Spins are parallel out to 3.91 Å, and opposed in all of the Mo1–Mo2 pairs at 3.92 Å and in none of the Mo1–Mo1 pairs at 5.28 Å. The spins form (001) layers 2.5 Å apart, two up and two down.", "This is the lowest state found from nine collinear starts. The list's distances and energies, per Mo, are from rougher runs with fewer k-points, on the structure relaxed from parallel spins. With the two compared states relaxed and with the full k-points, this state lies 19.3 meV per Mo below parallel spins. The list leaves out further states, from −5.0 up."]}}